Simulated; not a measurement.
{"formula": "Er5Ni2In4", "space_group": "Pbam", "property": "relaxed structure and formation energy", "method": {"name": "r²SCAN", "program": "our DFT code", "known_error": "On compounds of trivalent lanthanides with 4f in the core in our tests, it missed measured volumes by 1.5% and five formation enthalpies by 0.1 eV per atom on average. Its competing phases and elements may have used any of our builds. Put on one zero, their energies agreed within 0.13 meV per atom in nine of ten, but about one magnetic run in fifty ended in another state."}, "notes": ["A learned potential took the relaxation's first steps, and DFT finished it. No distortion of lower symmetry was looked for, except any that an order of spins or orbitals brings, so the crystal may be unstable against one.", "The hull is built from a list of measured and predicted phases of these elements, in the same method. Most of those were relaxed by a learned potential and then loosely by DFT, which in a few left the potential's cell as it was.", "The states at the Fermi level are averaged over about 0.1 eV.", "A label such as Er1 counts that element's sites, in the structure's order.", "Our list of phases has no other structure of this formula, so none was compared.", "Er is calculated as trivalent, with its 4f electrons held in the core, so their moment and levels are left out. Its PAW file is pslibrary's, regenerated with an added f projector that was set by agreement with VASP.", "Holding 4f in the core leaves false steps in formation energy from one lanthanide to the next. The energy above the hull mostly cancels these steps. A frozen 4f shell overstates the lanthanides' contraction."], "structure": {"cell": {"a": 7.857, "b": 17.705, "c": 3.553}, "sites": [["Er", "2a", 0, 0, 0], ["Er", "4g", 0.1163, 0.4123, 0], ["Er", "4g", 0.2534, 0.7218, 0], ["Ni", "4h", 0.0263, 0.3045, 0.5], ["In", "4h", 0.0724, 0.8478, 0.5], ["In", "4h", 0.2065, 0.5696, 0.5]], "relaxed_in": "r²SCAN", "before_relaxation": {"source": "a calculated one from the Materials Project", "space_group": "Pbam", "cell": {"a": 7.929, "b": 17.884, "c": 3.552}, "sites": [["Er", "2a", 0, 0, 0], ["Er", "4g", 0.1228, 0.4114, 0], ["Er", "4g", 0.243, 0.719, 0], ["Ni", "4h", 0.0412, 0.3032, 0.5], ["In", "4h", 0.0672, 0.8467, 0.5], ["In", "4h", 0.2006, 0.5671, 0.5]]}}, "values": {"formation_energy_eV_per_atom": -0.622, "energy_above_hull_meV_per_atom": 0, "band_gap_eV": 0.0, "states_at_fermi_level_per_eV_per_atom": 0.57, "unenhanced_sommerfeld_coefficient_mJ_per_K2_per_mol_of_atoms": 1.35, "density_g_per_cm3": 9.5, "volume_Å3_per_atom": 22.46, "magnetic_order_without_4f_moments": "none", "dimensions_of_bonding": 3, "is_polar": false, "nearest_neighbours_Å": {"Er–Ni": 2.7, "Ni–In": 2.81, "Er–In": 3.11}, "neighbours": {"Er1": "8 In (4 at 3.16 and 4 at 3.28 Å) and 4 Er (2 at 3.39 and 2 at 3.55 Å) [cuboctahedron]", "Er2": "2 Ni at 2.70 Å (82° apart), 6 In (2 at 3.11, 2 at 3.23 and 2 at 3.38 Å) and 5 Er at 3.39 to 3.60 Å", "Er3": "4 Ni (2 at 2.86 and 2 at 2.88 Å), 6 In (2 at 3.19, 2 at 3.25 and 2 at 3.31 Å) and 3 Er (1 at 3.52 and 2 at 3.55 Å)", "Ni": "6 Er (2 at 2.70, 2 at 2.86 and 2 at 2.88 Å) and 3 In (1 at 2.81, 1 at 2.88 and 1 at 3.25 Å)", "In1": "2 Ni at 2.81 and 3.25 Å, 8 Er at 3.19 to 3.31 Å and 3 In (1 at 3.22 and 2 at 3.55 Å)", "In2": "1 Ni at 2.88 Å, 8 Er at 3.11 to 3.38 Å and 3 In (1 at 3.22 and 2 at 3.55 Å)"}, "shortest_distances_of_other_pairs_Å": {"Ni–Ni": 3.55}, "lowest_mixture_of_other_formulas": [{"formula": "Er11Ni4In9", "space_group": "Cmmm", "share_of_atoms": 0.935, "formation_energy_eV_per_atom": -0.624, "structure_is_by_analogy": true}, {"formula": "Er2Ni2In", "space_group": "Cmmm", "share_of_atoms": 0.065, "formation_energy_eV_per_atom": -0.586, "structure_is_from": "the Materials Project"}], "energy_above_that_mixture_meV_per_atom": -1}, "notes_on_the_results": {"notes": ["The formation energy is relative to hcp Er (taken without spin, though weak 5d moments would lower that metal by about 20 meV per atom in r²SCAN with 4f frozen), ferromagnetic fcc Ni and tetragonal In.", "No lower state came from starting with parallel spins."]}, "run_times": {"relaxation_and_ground_state": ["The learned potential PET-OMat, first guess at the structure, which DFT may not use (22 atoms): 11 s on 4 vCPUs (AMD EPYC).", "Our DFT code, r²SCAN single point, 2 runs (22 atoms): 30 s (60 k-points, light settings) and 45 s (20 k-points, spin-polarised) on 4 vCPUs (AMD EPYC).", "Our DFT code, r²SCAN single point, 3 runs (22 atoms): from 18 s (60 k-points, spin-polarised, light settings) to 29 s (200 k-points) on 16 vCPUs (AMD EPYC), summing to 66 s.", "Our DFT code, r²SCAN relaxation (22 atoms, 96 k-points, 5 steps): 33 s on 16 vCPUs (AMD EPYC).", "Our DFT code, r²SCAN single point with band energies (22 atoms, 108 k-points, bands at 126 k-points): 44 s on 16 vCPUs (AMD EPYC).", "Together these used 44 vCPU-minutes."]}}